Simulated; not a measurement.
{"material": "amorphous Ta₀.₈Mg₀.₂O₁.₆N₀.₄ on GaN", "family": "amorphous insulators on GaN and silicon carbide", "design": {"channel": "GaN", "host": "Ta", "guest": "Mg", "share": 0.2, "nitrogen": 0.2}, "what": "one periodic stack of amorphous Ta₀.₈Mg₀.₂O₁.₆N₀.₄ and GaN(0001), with two interfaces", "formula": "Ga120Mg7Ta28H18N136O62", "method": "Quenched from the melt with the learned potential PET-MAD, and partly relaxed in r²SCAN with the channel's inner planes held. The barriers use this stack's line-up, HSE06 edges for the channel, and dielectric-dependent PBE0 edges for the vibrating glass. The channel is two mirrored halves, whose backs are capped with hydrogen and face each other across a gap.", "check_against_measurements": {"summary": "Barriers for holes were compared with 18 photoemission values from three groups, mostly of simple oxides on GaN. A change of insulator within one group's values was 0.63 eV off, against 1.03 eV for predicting no change, but among the metal oxides alone it was hardly better than predicting no change. Barriers for electrons failed the same check (1.6 eV off, no better than no change), and oxynitrides, the interface's own dipole and the other properties are unchecked.", "properties": {"barrier for holes": {"bar": "missed, with an error in a change of 0.63 eV, where 0.5 was allowed and predicting no change gives 1.03", "least_change_taken_as_resolved": "0.65 eV"}}, "failed": {"barrier for electrons": "an error in a change of 1.63 eV, against a bar of 0.50 and 1.60 for predicting no change"}}, "known_limit": "Against 12 measured cases on GaN and SiC, ten of this method's conduction edges were within about 0.8 eV, as often high as low. MgO's was about 3 eV too low, and that of an oxide of Al and Ti 1.5 eV too high. So a change in the barrier for electrons between insulators was no better than predicting none.", "caveats": ["By our own rule, a cell is partly crystallised if its cations' strongest Bragg peak is over half a perfect crystal's. Glassy ones have 0.15 to 0.4 of it, and some lie between.", "The hybrid's gaps of these glasses can miss those of real films by about 2 eV either way. Silica's is 9.9 eV against a measured 8.9 (Afanas'ev and Stesmans, 2000), and MgO's barriers on GaN are 2.3 eV for holes and 0.1 for electrons, against a measured 1.2 and 2.8 (Supardan and colleagues, 2019)."], "against_photoemission": "This very pair wasn't compared. In the check's Ta₂O₅ on GaN, the insulator's conduction edge over the channel's valence edge is 0.78 eV above one group's measured value, and the barrier for holes is 0.44 eV above one group's measured value. Nitrogen moves the valence edge, and this design may miss by another amount.", "quench_ps": 13.8, "partly_crystallised": false, "strongest_bragg_peak_of_the_cations": 0.255, "barriers_ev": {"electrons": 0.695, "holes": 0.598}, "r2scan_gap_at_one_k_point_ev": 2.269, "largest_force_left_ev_angstrom": 0.069, "structure_from_learned_potential": {"lattice_angstrom": [[9.567, 5.524, 0.0], [-9.567, 5.524, 0.0], [0.0, 0.0, 44.792]], "sites_fractional": [["Ga", 0.0011, 0.5058, 0.6267], ["Ga", 0.1735, 0.8425, 0.626], ["Ga", 0.9934, 0.996, 0.6285], ["Ga", 0.1716, 0.3419, 0.6265], ["Ga", 0.333, 0.6723, 0.6248], ["Ga", 0.3336, 0.1739, 0.6275], ["Ga", 0.4991, 0.5045, 0.6278], ["Ga", 0.6618, 0.8379, 0.6272], ["Ga", 0.502, 0.0106, 0.6242], ["Ga", 0.6667, 0.3377, 0.6257], ["Ga", 0.832, 0.6664, 0.6244], ["Ga", 0.8317, 0.1699, 0.6269], ["N", 0.1656, 0.6724, 0.6112], ["N", 0.3347, 0.0096, 0.6113], ["N", 0.1617, 0.1664, 0.6142], ["N", 0.3367, 0.5069, 0.6115], ["N", 0.4988, 0.8404, 0.6115], ["N", 0.4984, 0.3378, 0.6123], ["N", 0.6647, 0.6719, 0.6129], ["N", 0.8319, 0.0017, 0.6128], ["N", 0.6708, 0.1747, 0.611], ["N", 0.8346, 0.5018, 0.6112], ["N", 0.0018, 0.836, 0.6129], ["N", 0.0012, 0.3371, 0.6136], ["Ga", 0.1662, 0.6673, 0.5682], ["Ga", 0.3334, 0.0014, 0.5681], ["Ga", 0.1658, 0.1661, 0.5694], ["Ga", 0.3343, 0.5008, 0.5683], ["Ga", 0.5001, 0.8341, 0.5682], ["Ga", 0.4995, 0.3338, 0.5688], ["Ga", 0.6655, 0.6672, 0.5688], ["Ga", 0.8333, 1.0, 0.569], ["Ga", 0.6678, 0.1681, 0.568], ["Ga", 0.8338, 0.4998, 0.5681], ["Ga", 0.0007, 0.8342, 0.5687], ["Ga", 0.0001, 0.3338, 0.5691], ["N", 0.0, 0.5, 0.5541], ["N", 0.1667, 0.8333, 0.5541], ["N", 0.0, 0.0, 0.5541], ["N", 0.1667, 0.3333, 0.5541], ["N", 0.3333, 0.6667, 0.5541], ["N", 0.3333, 0.1667, 0.5541], ["N", 0.5, 0.5, 0.5541], ["N", 0.6667, 0.8333, 0.5541], ["N", 0.5, 0.0, 0.5541], ["N", 0.6667, 0.3333, 0.5541], ["N", 0.8333, 0.6667, 0.5541], ["N", 0.8333, 0.1667, 0.5541], ["Ga", 0.0, 0.5, 0.5104], ["Ga", 0.1667, 0.8333, 0.5104], ["Ga", 0.0, 0.0, 0.5104], ["Ga", 0.1667, 0.3333, 0.5104], ["Ga", 0.3333, 0.6667, 0.5104], ["Ga", 0.3333, 0.1667, 0.5104], ["Ga", 0.5, 0.5, 0.5104], ["Ga", 0.6667, 0.8333, 0.5104], ["Ga", 0.5, 0.0, 0.5104], ["Ga", 0.6667, 0.3333, 0.5104], ["Ga", 0.8333, 0.6667, 0.5104], ["Ga", 0.8333, 0.1667, 0.5104], ["N", 0.1667, 0.6667, 0.4961], ["N", 0.3333, 1.0, 0.4961], ["N", 0.1667, 0.1667, 0.4961], ["N", 0.3333, 0.5, 0.4961], ["N", 0.5, 0.8333, 0.4961], ["N", 0.5, 0.3333, 0.4961], ["N", 0.6667, 0.6667, 0.4961], ["N", 0.8333, 1.0, 0.4961], ["N", 0.6667, 0.1667, 0.4961], ["N", 0.8333, 0.5, 0.4961], ["N", 0.0, 0.8333, 0.4961], ["N", 1.0, 0.3333, 0.4961], ["Ga", 0.1667, 0.6667, 0.4525], ["Ga", 0.3333, 1.0, 0.4525], ["Ga", 0.1667, 0.1667, 0.4525], ["Ga", 0.3333, 0.5, 0.4525], ["Ga", 0.5, 0.8333, 0.4525], ["Ga", 0.5, 0.3333, 0.4525], ["Ga", 0.6667, 0.6667, 0.4525], ["Ga", 0.8333, 1.0, 0.4525], ["Ga", 0.6667, 0.1667, 0.4525], ["Ga", 0.8333, 0.5, 0.4525], ["Ga", 0.0, 0.8333, 0.4525], ["Ga", 1.0, 0.3333, 0.4525], ["N", 0.0, 0.5, 0.4382], ["N", 0.1667, 0.8333, 0.4382], ["N", 0.0, 0.0, 0.4382], ["N", 0.1667, 0.3333, 0.4382], ["N", 0.3333, 0.6667, 0.4382], ["N", 0.3333, 0.1667, 0.4382], ["N", 0.5, 0.5, 0.4382], ["N", 0.6667, 0.8333, 0.4382], ["N", 0.5, 0.0, 0.4382], ["N", 0.6667, 0.3333, 0.4382], ["N", 0.8333, 0.6667, 0.4382], ["N", 0.8333, 0.1667, 0.4382], ["Ga", 0.0, 0.5, 0.3945], ["Ga", 0.1667, 0.8333, 0.3945], ["Ga", 0.0, 0.0, 0.3945], ["Ga", 0.1667, 0.3333, 0.3945], ["Ga", 0.3333, 0.6667, 0.3945], ["Ga", 0.3333, 0.1667, 0.3945], ["Ga", 0.5, 0.5, 0.3945], ["Ga", 0.6667, 0.8333, 0.3945], ["Ga", 0.5, 0.0, 0.3945], ["Ga", 0.6667, 0.3333, 0.3945], ["Ga", 0.8333, 0.6667, 0.3945], ["Ga", 0.8333, 0.1667, 0.3945], ["N", 0.1667, 0.6667, 0.3802], ["N", 0.3333, 1.0, 0.3802], ["N", 0.1667, 0.1667, 0.3802], ["N", 0.3333, 0.5, 0.3802], ["N", 0.5, 0.8333, 0.3802], ["N", 0.5, 0.3333, 0.3802], ["N", 0.6667, 0.6667, 0.3802], ["N", 0.8333, 1.0, 0.3802], ["N", 0.6667, 0.1667, 0.3802], ["N", 0.8333, 0.5, 0.3802], ["N", 0.0, 0.8333, 0.3802], ["N", 1.0, 0.3333, 0.3802], ["H", 0.3333, 1.0, 0.3574], ["H", 0.1667, 0.1667, 0.3574], ["H", 0.3333, 0.5, 0.3574], ["H", 0.5, 0.8333, 0.3574], ["H", 0.6667, 0.6667, 0.3574], ["H", 0.6667, 0.1667, 0.3574], ["H", 0.8333, 0.5, 0.3574], ["H", 0.0, 0.8333, 0.3574], ["H", 1.0, 0.3333, 0.3574], ["Ga", 0.0024, 0.4989, 0.0014], ["Ga", 0.1718, 0.8378, 0.9991], ["Ga", 0.0, 0.9987, 0.9989], ["Ga", 0.1685, 0.334, 0.0011], ["Ga", 0.3354, 0.6653, 0.0002], ["Ga", 0.3376, 0.168, 0.9978], ["Ga", 0.4996, 0.499, 0.0004], ["Ga", 0.6699, 0.836, 0.9985], ["Ga", 0.5015, 0.0034, 0.9986], ["Ga", 0.6693, 0.3357, 0.0013], ["Ga", 0.8396, 0.6673, 0.002], ["Ga", 0.8328, 0.1634, 0.9999], ["N", 0.1692, 0.6682, 0.0134], ["N", 0.3374, 0.004, 0.0144], ["N", 0.1697, 0.1662, 0.0126], ["N", 0.3349, 0.4998, 0.0151], ["N", 0.5019, 0.8352, 0.0132], ["N", 0.5011, 0.3337, 0.0141], ["N", 0.6684, 0.6672, 0.0127], ["N", 0.8341, 0.999, 0.0147], ["N", 0.6683, 0.168, 0.0141], ["N", 0.836, 0.4987, 0.0157], ["N", 0.0048, 0.8359, 0.0149], ["N", 0.0003, 0.3306, 0.0147], ["Ga", 0.1672, 0.6675, 0.0577], ["Ga", 0.3342, 0.0009, 0.0576], ["Ga", 0.1673, 0.166, 0.0572], ["Ga", 0.3335, 0.5001, 0.0584], ["Ga", 0.5007, 0.8342, 0.0573], ["Ga", 0.4995, 0.3327, 0.0578], ["Ga", 0.6668, 0.6672, 0.0575], ["Ga", 0.8335, 0.9997, 0.0578], ["Ga", 0.6667, 0.1664, 0.0578], ["Ga", 0.8336, 0.4995, 0.0587], ["Ga", 0.0014, 0.8344, 0.058], ["Ga", 0.9997, 0.3325, 0.0582], ["N", 0.0, 0.5, 0.0723], ["N", 0.1667, 0.8333, 0.0723], ["N", 0.0, 0.0, 0.0723], ["N", 0.1667, 0.3333, 0.0723], ["N", 0.3333, 0.6667, 0.0723], ["N", 0.3333, 0.1667, 0.0723], ["N", 0.5, 0.5, 0.0723], ["N", 0.6667, 0.8333, 0.0723], ["N", 0.5, 0.0, 0.0723], ["N", 0.6667, 0.3333, 0.0723], ["N", 0.8333, 0.6667, 0.0723], ["N", 0.8333, 0.1667, 0.0723], ["Ga", 0.0, 0.5, 0.116], ["Ga", 0.1667, 0.8333, 0.116], ["Ga", 0.0, 0.0, 0.116], ["Ga", 0.1667, 0.3333, 0.116], ["Ga", 0.3333, 0.6667, 0.116], ["Ga", 0.3333, 0.1667, 0.116], ["Ga", 0.5, 0.5, 0.116], ["Ga", 0.6667, 0.8333, 0.116], ["Ga", 0.5, 0.0, 0.116], ["Ga", 0.6667, 0.3333, 0.116], ["Ga", 0.8333, 0.6667, 0.116], ["Ga", 0.8333, 0.1667, 0.116], ["N", 0.1667, 0.6667, 0.1303], ["N", 0.3333, 1.0, 0.1303], ["N", 0.1667, 0.1667, 0.1303], ["N", 0.3333, 0.5, 0.1303], ["N", 0.5, 0.8333, 0.1303], ["N", 0.5, 0.3333, 0.1303], ["N", 0.6667, 0.6667, 0.1303], ["N", 0.8333, 1.0, 0.1303], ["N", 0.6667, 0.1667, 0.1303], ["N", 0.8333, 0.5, 0.1303], ["N", 0.0, 0.8333, 0.1303], ["N", 1.0, 0.3333, 0.1303], ["Ga", 0.1667, 0.6667, 0.1739], ["Ga", 0.3333, 1.0, 0.1739], ["Ga", 0.1667, 0.1667, 0.1739], ["Ga", 0.3333, 0.5, 0.1739], ["Ga", 0.5, 0.8333, 0.1739], ["Ga", 0.5, 0.3333, 0.1739], ["Ga", 0.6667, 0.6667, 0.1739], ["Ga", 0.8333, 1.0, 0.1739], ["Ga", 0.6667, 0.1667, 0.1739], ["Ga", 0.8333, 0.5, 0.1739], ["Ga", 0.0, 0.8333, 0.1739], ["Ga", 1.0, 0.3333, 0.1739], ["N", 0.0, 0.5, 0.1882], ["N", 0.1667, 0.8333, 0.1882], ["N", 0.0, 0.0, 0.1882], ["N", 0.1667, 0.3333, 0.1882], ["N", 0.3333, 0.6667, 0.1882], ["N", 0.3333, 0.1667, 0.1882], ["N", 0.5, 0.5, 0.1882], ["N", 0.6667, 0.8333, 0.1882], ["N", 0.5, 0.0, 0.1882], ["N", 0.6667, 0.3333, 0.1882], ["N", 0.8333, 0.6667, 0.1882], ["N", 0.8333, 0.1667, 0.1882], ["Ga", 0.0, 0.5, 0.2319], ["Ga", 0.1667, 0.8333, 0.2319], ["Ga", 0.0, 0.0, 0.2319], ["Ga", 0.1667, 0.3333, 0.2319], ["Ga", 0.3333, 0.6667, 0.2319], ["Ga", 0.3333, 0.1667, 0.2319], ["Ga", 0.5, 0.5, 0.2319], ["Ga", 0.6667, 0.8333, 0.2319], ["Ga", 0.5, 0.0, 0.2319], ["Ga", 0.6667, 0.3333, 0.2319], ["Ga", 0.8333, 0.6667, 0.2319], ["Ga", 0.8333, 0.1667, 0.2319], ["N", 0.1667, 0.6667, 0.2462], ["N", 0.3333, 1.0, 0.2462], ["N", 0.1667, 0.1667, 0.2462], ["N", 0.3333, 0.5, 0.2462], ["N", 0.5, 0.8333, 0.2462], ["N", 0.5, 0.3333, 0.2462], ["N", 0.6667, 0.6667, 0.2462], ["N", 0.8333, 1.0, 0.2462], ["N", 0.6667, 0.1667, 0.2462], ["N", 0.8333, 0.5, 0.2462], ["N", 0.0, 0.8333, 0.2462], ["N", 1.0, 0.3333, 0.2462], ["H", 0.3333, 1.0, 0.269], ["H", 0.1667, 0.1667, 0.269], ["H", 0.3333, 0.5, 0.269], ["H", 0.5, 0.8333, 0.269], ["H", 0.6667, 0.6667, 0.269], ["H", 0.6667, 0.1667, 0.269], ["H", 0.8333, 0.5, 0.269], ["H", 0.0, 0.8333, 0.269], ["H", 1.0, 0.3333, 0.269], ["O", 0.0157, 0.7234, 0.7106], ["N", 0.1376, 0.2074, 0.7151], ["O", 0.5205, 0.0595, 0.6645], ["O", 0.6278, 0.8539, 0.6678], ["O", 0.6664, 0.0026, 0.9091], ["N", 0.7429, 0.6246, 0.8408], ["Ta", 0.651, 0.4806, 0.6936], ["Ta", 0.5238, 0.367, 0.9282], ["N", 0.4147, 0.5991, 0.8472], ["Ta", 0.2366, 0.9053, 0.804], ["O", 0.691, 0.2409, 0.7655], ["N", 0.6988, 0.5145, 0.9105], ["Ta", 0.3237, 0.4956, 0.932], ["O", 0.336, 0.4744, 0.7316], ["N", 0.5077, 0.0187, 0.9558], ["N", 0.2149, 0.8686, 0.669], ["O", 0.37, 0.3635, 0.8157], ["Ta", 0.6685, 0.1483, 0.9293], ["O", 0.7628, 0.4511, 0.7241], ["Ta", 0.7352, 0.6681, 0.8001], ["O", 0.0105, 0.1237, 0.7778], ["O", 0.8054, 0.1234, 0.8057], ["O", 0.2007, 0.7897, 0.7662], ["Mg", 0.9925, 0.3032, 0.7931], ["O", 0.4857, 0.3541, 0.7141], ["Ta", 0.3955, 0.8586, 0.7548], ["O", 0.6695, 0.8506, 0.9566], ["O", 0.3545, 0.6514, 0.9592], ["O", 0.2542, 0.6869, 0.7236], ["N", 0.6894, 0.8228, 0.8181], ["Mg", 0.0321, 0.7947, 0.754], ["N", 0.9802, 0.0482, 0.8457], ["O", 0.1927, 0.016, 0.9047], ["O", 0.8769, 0.6558, 0.9624], ["O", 0.6772, 0.3621, 0.9592], ["O", 0.9884, 0.4715, 0.9597], ["N", 0.8679, 0.5069, 0.8627], ["O", 0.8952, 0.8467, 0.7909], ["O", 0.9865, 0.4382, 0.7572], ["O", 0.1951, 0.4103, 0.7828], ["Ta", 0.838, 0.6727, 0.8807], ["Mg", 0.1959, 0.5398, 0.7524], ["O", 0.0469, 0.3765, 0.8381], ["O", 0.5398, 0.3704, 0.8567], ["O", 0.1691, 0.358, 0.9595], ["Ta", 0.3349, 0.0071, 0.9328], ["O", 0.1573, 0.4261, 0.9077], ["Mg", 0.0397, 0.2436, 0.8683], ["O", 0.0223, 0.5344, 0.6677], ["N", 0.8411, 0.3348, 0.9143], ["O", 0.3362, 0.1752, 0.67], ["O", 0.8795, 0.4348, 0.8085], ["O", 0.427, 0.6715, 0.9067], ["Ta", 0.6236, 0.1057, 0.7941], ["Ta", 0.7051, 0.4097, 0.8343], ["O", 0.4987, 0.4927, 0.6695], ["Ta", 0.3163, 0.3554, 0.6986], ["Ta", 0.8781, 0.9935, 0.8102], ["O", 0.9751, 0.6686, 0.9107], ["Ta", 0.6414, 0.0002, 0.6905], ["O", 0.3148, 0.2419, 0.7628], ["O", 0.1226, 0.714, 0.82], ["O", 0.5305, 0.2008, 0.912], ["N", 0.471, 0.963, 0.7174], ["O", 0.7273, 0.6744, 0.7142], ["O", 0.8313, 0.823, 0.9053], ["Mg", 0.4949, 0.8312, 0.9375], ["O", 0.214, 0.3683, 0.6664], ["Ta", 0.3923, 0.4099, 0.8575], ["O", 0.3702, 0.1826, 0.9554], ["Ta", 0.8232, 0.446, 0.7626], ["O", 0.3649, 0.6877, 0.7778], ["N", 0.9664, 0.9764, 0.9575], ["O", 0.2485, 0.0274, 0.7246], ["O", 0.8125, 0.1469, 0.6679], ["O", 0.1764, 0.63, 0.8705], ["Ta", 0.9007, 0.7934, 0.6973], ["O", 0.8156, 0.6532, 0.6653], ["O", 0.8699, 0.6342, 0.772], ["O", 0.6285, 0.2099, 0.8287], ["O", 0.3689, 0.8787, 0.902], ["O", 0.2197, 0.2421, 0.8651], ["Ta", 0.1723, 0.6856, 0.6867], ["N", 0.8282, 0.1555, 0.9569], ["Ta", 0.3504, 0.027, 0.6915], ["Ta", 0.3634, 0.7415, 0.8745], ["O", 0.963, 0.1536, 0.9084], ["O", 0.5784, 0.9203, 0.7771], ["O", 0.2608, 0.0179, 0.8398], ["O", 0.663, 0.4487, 0.7945], ["O", 0.9741, 0.9216, 0.7317], ["Ta", 0.8504, 0.5084, 0.9343], ["O", 0.47, 0.4707, 0.9587], ["O", 0.772, 0.0295, 0.7185], ["O", 0.437, 0.8469, 0.8373], ["O", 0.67, 0.3677, 0.666], ["N", 0.2018, 0.8787, 0.9578], ["Ta", 0.0257, 0.5365, 0.8402], ["O", 0.9524, 0.9561, 0.6702], ["N", 0.417, 0.0069, 0.7857], ["O", 0.5399, 0.5982, 0.7857], ["N", 0.4054, 0.4106, 0.9044], ["Mg", 0.0133, 0.8331, 0.9385], ["Ta", 0.4934, 0.7325, 0.8131], ["Ta", 0.3611, 0.4168, 0.7762], ["O", 0.0063, 0.8264, 0.8638], ["Ta", 0.131, 0.0226, 0.8651], ["O", 0.3126, 0.6794, 0.6651], ["Ta", 0.1291, 0.0981, 0.7482], ["Ta", 0.8354, 0.9705, 0.9316], ["O", 0.1426, 0.9721, 0.7826], ["Ta", 0.9849, 0.313, 0.9339], ["Mg", 0.9459, 0.1147, 0.6944]]}, "structure_after_r2scan": {"lattice_angstrom": [[9.567, 5.524, 0.0], [-9.567, 5.524, 0.0], [0.0, 0.0, 44.792]], "sites_fractional": [["Ga", 0.9993, 0.5024, 0.6265], ["Ga", 0.1716, 0.8389, 0.6262], ["Ga", 0.9915, 0.9924, 0.6285], ["Ga", 0.1697, 0.3385, 0.6268], ["Ga", 0.3318, 0.6697, 0.6254], ["Ga", 0.3318, 0.1703, 0.6277], ["Ga", 0.4976, 0.5013, 0.628], ["Ga", 0.6605, 0.8344, 0.6271], ["Ga", 0.5003, 0.0079, 0.6244], ["Ga", 0.6653, 0.3352, 0.6258], ["Ga", 0.8305, 0.6635, 0.6242], ["Ga", 0.8292, 0.166, 0.6273], ["N", 0.1645, 0.6695, 0.6113], ["N", 0.3332, 0.0066, 0.6115], ["N", 0.1604, 0.1637, 0.6142], ["N", 0.3352, 0.5043, 0.6119], ["N", 0.4975, 0.8381, 0.6117], ["N", 0.4968, 0.335, 0.6124], ["N", 0.6634, 0.6688, 0.6128], ["N", 0.8304, 0.9987, 0.6128], ["N", 0.6689, 0.1719, 0.6112], ["N", 0.8332, 0.4991, 0.6112], ["N", 0.0004, 0.8332, 0.6128], ["N", 0.9992, 0.3336, 0.6137], ["Ga", 0.1662, 0.6671, 0.5683], ["Ga", 0.3333, 0.0011, 0.5682], ["Ga", 0.1656, 0.1658, 0.5695], ["Ga", 0.3341, 0.5007, 0.5685], ["Ga", 0.4997, 0.8338, 0.5683], ["Ga", 0.4993, 0.3335, 0.5688], ["Ga", 0.6653, 0.6668, 0.5688], ["Ga", 0.8331, 0.9997, 0.5691], ["Ga", 0.6676, 0.1678, 0.5681], ["Ga", 0.8336, 0.4995, 0.5681], ["Ga", 0.0006, 0.8339, 0.5688], ["Ga", 0.9998, 0.3332, 0.5692], ["N", 0.0, 0.5, 0.5541], ["N", 0.1667, 0.8333, 0.5541], ["N", 0.0, 0.0, 0.5541], ["N", 0.1667, 0.3333, 0.5541], ["N", 0.3333, 0.6667, 0.5541], ["N", 0.3333, 0.1667, 0.5541], ["N", 0.5, 0.5, 0.5541], ["N", 0.6667, 0.8333, 0.5541], ["N", 0.5, 0.0, 0.5541], ["N", 0.6667, 0.3333, 0.5541], ["N", 0.8333, 0.6667, 0.5541], ["N", 0.8333, 0.1667, 0.5541], ["Ga", 0.0, 0.5, 0.5104], ["Ga", 0.1667, 0.8333, 0.5104], ["Ga", 0.0, 0.0, 0.5104], ["Ga", 0.1667, 0.3333, 0.5104], ["Ga", 0.3333, 0.6667, 0.5104], ["Ga", 0.3333, 0.1667, 0.5104], ["Ga", 0.5, 0.5, 0.5104], ["Ga", 0.6667, 0.8333, 0.5104], ["Ga", 0.5, 0.0, 0.5104], ["Ga", 0.6667, 0.3333, 0.5104], ["Ga", 0.8333, 0.6667, 0.5104], ["Ga", 0.8333, 0.1667, 0.5104], ["N", 0.1667, 0.6667, 0.4961], ["N", 0.3333, 1.0, 0.4961], ["N", 0.1667, 0.1667, 0.4961], ["N", 0.3333, 0.5, 0.4961], ["N", 0.5, 0.8333, 0.4961], ["N", 0.5, 0.3333, 0.4961], ["N", 0.6667, 0.6667, 0.4961], ["N", 0.8333, 1.0, 0.4961], ["N", 0.6667, 0.1667, 0.4961], ["N", 0.8333, 0.5, 0.4961], ["N", 0.0, 0.8333, 0.4961], ["N", 1.0, 0.3333, 0.4961], ["Ga", 0.1667, 0.6667, 0.4525], ["Ga", 0.3333, 1.0, 0.4525], ["Ga", 0.1667, 0.1667, 0.4525], ["Ga", 0.3333, 0.5, 0.4525], ["Ga", 0.5, 0.8333, 0.4525], ["Ga", 0.5, 0.3333, 0.4525], ["Ga", 0.6667, 0.6667, 0.4525], ["Ga", 0.8333, 1.0, 0.4525], ["Ga", 0.6667, 0.1667, 0.4525], ["Ga", 0.8333, 0.5, 0.4525], ["Ga", 0.0, 0.8333, 0.4525], ["Ga", 1.0, 0.3333, 0.4525], ["N", 0.0, 0.5, 0.4382], ["N", 0.1667, 0.8333, 0.4382], ["N", 0.0, 0.0, 0.4382], ["N", 0.1667, 0.3333, 0.4382], ["N", 0.3333, 0.6667, 0.4382], ["N", 0.3333, 0.1667, 0.4382], ["N", 0.5, 0.5, 0.4382], ["N", 0.6667, 0.8333, 0.4382], ["N", 0.5, 0.0, 0.4382], ["N", 0.6667, 0.3333, 0.4382], ["N", 0.8333, 0.6667, 0.4382], ["N", 0.8333, 0.1667, 0.4382], ["Ga", 0.0, 0.5, 0.3945], ["Ga", 0.1667, 0.8333, 0.3945], ["Ga", 0.0, 0.0, 0.3945], ["Ga", 0.1667, 0.3333, 0.3945], ["Ga", 0.3333, 0.6667, 0.3945], ["Ga", 0.3333, 0.1667, 0.3945], ["Ga", 0.5, 0.5, 0.3945], ["Ga", 0.6667, 0.8333, 0.3945], ["Ga", 0.5, 0.0, 0.3945], ["Ga", 0.6667, 0.3333, 0.3945], ["Ga", 0.8333, 0.6667, 0.3945], ["Ga", 0.8333, 0.1667, 0.3945], ["N", 0.1667, 0.6667, 0.3802], ["N", 0.3333, 1.0, 0.3802], ["N", 0.1667, 0.1667, 0.3802], ["N", 0.3333, 0.5, 0.3802], ["N", 0.5, 0.8333, 0.3802], ["N", 0.5, 0.3333, 0.3802], ["N", 0.6667, 0.6667, 0.3802], ["N", 0.8333, 1.0, 0.3802], ["N", 0.6667, 0.1667, 0.3802], ["N", 0.8333, 0.5, 0.3802], ["N", 0.0, 0.8333, 0.3802], ["N", 1.0, 0.3333, 0.3802], ["H", 0.3333, 1.0, 0.3574], ["H", 0.1667, 0.1667, 0.3574], ["H", 0.3333, 0.5, 0.3574], ["H", 0.5, 0.8333, 0.3574], ["H", 0.6667, 0.6667, 0.3574], ["H", 0.6667, 0.1667, 0.3574], ["H", 0.8333, 0.5, 0.3574], ["H", 0.0, 0.8333, 0.3574], ["H", 1.0, 0.3333, 0.3574], ["Ga", 0.0011, 0.4954, 0.0012], ["Ga", 0.1702, 0.8344, 0.9991], ["Ga", 0.9988, 0.9958, 0.9986], ["Ga", 0.1674, 0.3313, 0.0013], ["Ga", 0.3349, 0.6625, 0.0003], ["Ga", 0.3366, 0.1647, 0.9977], ["Ga", 0.4983, 0.4955, 0.0004], ["Ga", 0.6686, 0.8332, 0.9985], ["Ga", 0.5002, 0.0002, 0.9984], ["Ga", 0.6682, 0.3332, 0.0014], ["Ga", 0.8391, 0.6648, 0.0017], ["Ga", 0.8319, 0.1607, 0.9997], ["N", 0.1682, 0.6649, 0.0134], ["N", 0.3363, 0.0013, 0.0144], ["N", 0.1689, 0.1635, 0.0127], ["N", 0.3344, 0.497, 0.0152], ["N", 0.5013, 0.8325, 0.0134], ["N", 0.5, 0.3308, 0.0142], ["N", 0.6677, 0.6643, 0.0126], ["N", 0.833, 0.9963, 0.0146], ["N", 0.6674, 0.1655, 0.014], ["N", 0.8354, 0.4963, 0.0156], ["N", 0.0037, 0.8332, 0.0148], ["N", 0.9993, 0.328, 0.0148], ["Ga", 0.167, 0.6671, 0.0575], ["Ga", 0.3341, 0.0006, 0.0575], ["Ga", 0.1671, 0.1655, 0.0571], ["Ga", 0.3334, 0.4998, 0.0584], ["Ga", 0.5006, 0.834, 0.0572], ["Ga", 0.4993, 0.3323, 0.0578], ["Ga", 0.6667, 0.6669, 0.0573], ["Ga", 0.8334, 0.9995, 0.0577], ["Ga", 0.6666, 0.166, 0.0576], ["Ga", 0.8336, 0.4993, 0.0586], ["Ga", 0.0012, 0.8342, 0.0579], ["Ga", 0.9994, 0.3322, 0.0581], ["N", 0.0, 0.5, 0.0723], ["N", 0.1667, 0.8333, 0.0723], ["N", 0.0, 0.0, 0.0723], ["N", 0.1667, 0.3333, 0.0723], ["N", 0.3333, 0.6667, 0.0723], ["N", 0.3333, 0.1667, 0.0723], ["N", 0.5, 0.5, 0.0723], ["N", 0.6667, 0.8333, 0.0723], ["N", 0.5, 0.0, 0.0723], ["N", 0.6667, 0.3333, 0.0723], ["N", 0.8333, 0.6667, 0.0723], ["N", 0.8333, 0.1667, 0.0723], ["Ga", 0.0, 0.5, 0.116], ["Ga", 0.1667, 0.8333, 0.116], ["Ga", 0.0, 0.0, 0.116], ["Ga", 0.1667, 0.3333, 0.116], ["Ga", 0.3333, 0.6667, 0.116], ["Ga", 0.3333, 0.1667, 0.116], ["Ga", 0.5, 0.5, 0.116], ["Ga", 0.6667, 0.8333, 0.116], ["Ga", 0.5, 0.0, 0.116], ["Ga", 0.6667, 0.3333, 0.116], ["Ga", 0.8333, 0.6667, 0.116], ["Ga", 0.8333, 0.1667, 0.116], ["N", 0.1667, 0.6667, 0.1303], ["N", 0.3333, 1.0, 0.1303], ["N", 0.1667, 0.1667, 0.1303], ["N", 0.3333, 0.5, 0.1303], ["N", 0.5, 0.8333, 0.1303], ["N", 0.5, 0.3333, 0.1303], ["N", 0.6667, 0.6667, 0.1303], ["N", 0.8333, 1.0, 0.1303], ["N", 0.6667, 0.1667, 0.1303], ["N", 0.8333, 0.5, 0.1303], ["N", 0.0, 0.8333, 0.1303], ["N", 1.0, 0.3333, 0.1303], ["Ga", 0.1667, 0.6667, 0.1739], ["Ga", 0.3333, 1.0, 0.1739], ["Ga", 0.1667, 0.1667, 0.1739], ["Ga", 0.3333, 0.5, 0.1739], ["Ga", 0.5, 0.8333, 0.1739], ["Ga", 0.5, 0.3333, 0.1739], ["Ga", 0.6667, 0.6667, 0.1739], ["Ga", 0.8333, 1.0, 0.1739], ["Ga", 0.6667, 0.1667, 0.1739], ["Ga", 0.8333, 0.5, 0.1739], ["Ga", 0.0, 0.8333, 0.1739], ["Ga", 1.0, 0.3333, 0.1739], ["N", 0.0, 0.5, 0.1882], ["N", 0.1667, 0.8333, 0.1882], ["N", 0.0, 0.0, 0.1882], ["N", 0.1667, 0.3333, 0.1882], ["N", 0.3333, 0.6667, 0.1882], ["N", 0.3333, 0.1667, 0.1882], ["N", 0.5, 0.5, 0.1882], ["N", 0.6667, 0.8333, 0.1882], ["N", 0.5, 0.0, 0.1882], ["N", 0.6667, 0.3333, 0.1882], ["N", 0.8333, 0.6667, 0.1882], ["N", 0.8333, 0.1667, 0.1882], ["Ga", 0.0, 0.5, 0.2319], ["Ga", 0.1667, 0.8333, 0.2319], ["Ga", 0.0, 0.0, 0.2319], ["Ga", 0.1667, 0.3333, 0.2319], ["Ga", 0.3333, 0.6667, 0.2319], ["Ga", 0.3333, 0.1667, 0.2319], ["Ga", 0.5, 0.5, 0.2319], ["Ga", 0.6667, 0.8333, 0.2319], ["Ga", 0.5, 0.0, 0.2319], ["Ga", 0.6667, 0.3333, 0.2319], ["Ga", 0.8333, 0.6667, 0.2319], ["Ga", 0.8333, 0.1667, 0.2319], ["N", 0.1667, 0.6667, 0.2462], ["N", 0.3333, 1.0, 0.2462], ["N", 0.1667, 0.1667, 0.2462], ["N", 0.3333, 0.5, 0.2462], ["N", 0.5, 0.8333, 0.2462], ["N", 0.5, 0.3333, 0.2462], ["N", 0.6667, 0.6667, 0.2462], ["N", 0.8333, 1.0, 0.2462], ["N", 0.6667, 0.1667, 0.2462], ["N", 0.8333, 0.5, 0.2462], ["N", 0.0, 0.8333, 0.2462], ["N", 1.0, 0.3333, 0.2462], ["H", 0.3333, 1.0, 0.269], ["H", 0.1667, 0.1667, 0.269], ["H", 0.3333, 0.5, 0.269], ["H", 0.5, 0.8333, 0.269], ["H", 0.6667, 0.6667, 0.269], ["H", 0.6667, 0.1667, 0.269], ["H", 0.8333, 0.5, 0.269], ["H", 0.0, 0.8333, 0.269], ["H", 1.0, 0.3333, 0.269], ["O", 0.0111, 0.7129, 0.7108], ["N", 0.1295, 0.1941, 0.715], ["O", 0.5151, 0.0506, 0.6652], ["O", 0.6246, 0.8421, 0.6678], ["O", 0.6644, 0.9955, 0.909], ["N", 0.7383, 0.6084, 0.8401], ["Ta", 0.6434, 0.4706, 0.6936], ["Ta", 0.5181, 0.3569, 0.9281], ["N", 0.4073, 0.5855, 0.8473], ["Ta", 0.2244, 0.8885, 0.8041], ["O", 0.6747, 0.2193, 0.7667], ["N", 0.6934, 0.505, 0.9109], ["Ta", 0.3211, 0.4888, 0.9325], ["O", 0.3251, 0.459, 0.7322], ["N", 0.5041, 0.0094, 0.9558], ["N", 0.2074, 0.8602, 0.6691], ["O", 0.3528, 0.3441, 0.8165], ["Ta", 0.6664, 0.1402, 0.9296], ["O", 0.7494, 0.4315, 0.7244], ["Ta", 0.7243, 0.6471, 0.7996], ["O", 0.9994, 0.1058, 0.7772], ["O", 0.7922, 0.1019, 0.8056], ["O", 0.1881, 0.7768, 0.7657], ["Mg", 0.9781, 0.2838, 0.7937], ["O", 0.478, 0.343, 0.714], ["Ta", 0.3795, 0.8359, 0.7547], ["O", 0.6672, 0.8444, 0.9566], ["O", 0.3549, 0.6462, 0.9596], ["O", 0.2388, 0.6656, 0.7242], ["N", 0.6802, 0.8046, 0.8178], ["Mg", 0.0146, 0.7787, 0.7552], ["N", 0.9705, 0.0283, 0.8447], ["O", 0.1843, 0.9996, 0.9048], ["O", 0.8763, 0.6512, 0.9623], ["O", 0.6738, 0.3544, 0.9594], ["O", 0.9838, 0.4643, 0.9597], ["N", 0.8589, 0.4912, 0.863], ["O", 0.8823, 0.8258, 0.7893], ["O", 0.9705, 0.4136, 0.7572], ["O", 0.1789, 0.3886, 0.7829], ["Ta", 0.8329, 0.6606, 0.8802], ["Mg", 0.1801, 0.5148, 0.7519], ["O", 0.0355, 0.3586, 0.8385], ["O", 0.5301, 0.3582, 0.8568], ["O", 0.1656, 0.3512, 0.9599], ["Ta", 0.3305, 0.9958, 0.9326], ["O", 0.1552, 0.4245, 0.9088], ["Mg", 0.0225, 0.2172, 0.8665], ["O", 0.019, 0.5268, 0.6676], ["N", 0.8363, 0.3263, 0.9143], ["O", 0.3296, 0.166, 0.67], ["O", 0.8684, 0.4168, 0.8089], ["O", 0.4249, 0.6618, 0.9066], ["Ta", 0.6089, 0.0844, 0.7954], ["Ta", 0.6954, 0.3923, 0.8349], ["O", 0.4973, 0.4872, 0.6695], ["Ta", 0.3069, 0.3416, 0.699], ["Ta", 0.8673, 0.9732, 0.8091], ["O", 0.9691, 0.6573, 0.9101], ["Ta", 0.6328, 0.9862, 0.6904], ["O", 0.306, 0.2272, 0.7629], ["O", 0.1114, 0.6963, 0.8195], ["O", 0.5258, 0.1915, 0.9123], ["N", 0.4571, 0.9417, 0.717], ["O", 0.7243, 0.6611, 0.7144], ["O", 0.8313, 0.8155, 0.9055], ["Mg", 0.4922, 0.8236, 0.9366], ["O", 0.2085, 0.3604, 0.6668], ["Ta", 0.381, 0.3953, 0.8579], ["O", 0.3658, 0.1723, 0.9556], ["Ta", 0.8081, 0.4227, 0.7627], ["O", 0.3492, 0.6652, 0.7774], ["N", 0.9643, 0.9704, 0.9575], ["O", 0.2419, 0.0158, 0.7247], ["O", 0.8049, 0.1349, 0.6681], ["O", 0.1695, 0.6174, 0.8702], ["Ta", 0.897, 0.7824, 0.6969], ["O", 0.8138, 0.6443, 0.6649], ["O", 0.858, 0.6118, 0.7721], ["O", 0.6176, 0.191, 0.8297], ["O", 0.3644, 0.8664, 0.9025], ["O", 0.2075, 0.224, 0.866], ["Ta", 0.1661, 0.6767, 0.687], ["N", 0.825, 0.1487, 0.957], ["Ta", 0.344, 0.0176, 0.6916], ["Ta", 0.357, 0.728, 0.8744], ["O", 0.9582, 0.1462, 0.9081], ["O", 0.5614, 0.896, 0.7779], ["O", 0.253, 0.0037, 0.8397], ["O", 0.6497, 0.4285, 0.795], ["O", 0.9658, 0.9094, 0.7316], ["Ta", 0.8459, 0.5013, 0.9347], ["O", 0.4661, 0.4616, 0.9588], ["O", 0.7607, 0.0161, 0.719], ["O", 0.4312, 0.8324, 0.8375], ["O", 0.6666, 0.3593, 0.6661], ["N", 0.1975, 0.8695, 0.9578], ["Ta", 0.0163, 0.5202, 0.8404], ["O", 0.9482, 0.9469, 0.6701], ["N", 0.4048, 0.986, 0.7862], ["O", 0.5273, 0.5797, 0.7864], ["N", 0.3967, 0.3981, 0.9047], ["Mg", 0.0113, 0.8272, 0.9368], ["Ta", 0.4847, 0.7188, 0.8121], ["Ta", 0.3475, 0.3998, 0.777], ["O", 0.9995, 0.8124, 0.8633], ["Ta", 0.1246, 0.01, 0.865], ["O", 0.3096, 0.6753, 0.6656], ["Ta", 0.1211, 0.0836, 0.7483], ["Ta", 0.8327, 0.9617, 0.9314], ["O", 0.133, 0.9592, 0.7827], ["Ta", 0.9826, 0.3073, 0.9331], ["Mg", 0.9357, 0.1001, 0.6949]]}, "definitions": "The barrier for holes is the channel's valence edge less the insulator's, and that for electrons is the insulator's conduction edge less the channel's. By our own rule, the glass's valence edge passes over one filled level for every 20 anions, which in oxides usually puts it 0.2 to 0.7 eV under the highest, and with nitrogen can put it further. Its conduction edge passes over up to as many empty levels that are spread over fewer than ten atoms.", "run_times": ["r²SCAN and HSE06 on the channel's crystal (4 atoms): 11 s on 16 vCPUs (Intel Xeon).", "melt, quench and vibrations of the glass with PET-MAD, 6 runs (105 atoms): 1,422 to 2,024 s each on 4 vCPUs (AMD EPYC).", "r²SCAN relaxation of the glass in the DFT code, 6 runs (105 atoms): 217 to 990 s each on 16 vCPUs (Intel Xeon).", "levels of the glass in the DFT code, once with HSE06 and twice with dielectric-dependent PBE0, 6 runs (105 atoms): 327 to 1,261 s each on 16 vCPUs (Intel Xeon).", "melt and quench of the insulator on the channel with PET-MAD, 10 runs (281 atoms): 540 to 1,543 s each on 16 vCPUs (AMD EPYC, Intel Xeon).", "r²SCAN relaxation of the stack in the DFT code, 10 runs (371 atoms): 435 to 1,227 s each on 16 vCPUs (Intel Xeon)."]}